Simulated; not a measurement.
{"property": "charge levels of a point defect", "host": "In₀.₅Ga₀.₅As, with In and Ga in alternate (001) planes (the real alloy is mostly random)", "formula": "InGaAs2", "space_group": "P-4m2", "defect": "Zn on a site of Ga", "symbol": "Zn_Ga", "method": "The defects' values and the gaps are calculated by DFT, and not measured. The main ones are the hybrid HSE06's, with r²SCAN's beside them where those were obtained. The program is the DFT code, a plane-wave PAW code, at 420 eV, with one mean-value k-point in each supercell. In every functional the cell is held at r²SCAN's lattice, and the host's sites and the distances between them are r²SCAN's. At each charge r²SCAN relaxed many starts in the small cell (sites, bonds made or broken, spins and random moves), and the best of those in the main cell. HSE06 then relaxed the best few at the charges that might be stable, with further starts where a carrier might settle on one atom. In the main cell the lowest states' energies add r²SCAN's change from that k-point to a 2×2×2 mesh. Charged cells have Kumagai and Oba's correction (Phys. Rev. B 89, 195205), by our own code, with the static permittivity. Band edges are the perfect crystal's in the same functional, a hybrid's from a coarse mesh plus r²SCAN's change to a fine one, and they aren't shifted to the measured gap. As a check of the size, r²SCAN's lowest structures were relaxed again in the large cell. There is no spin–orbit coupling, dispersion term or vibrational energy. Each run's spin is collinear and fixed. Open shells with no net spin were tried only on dangling bonds in a covalent crystal, or where some moments had turned over by themselves. Holes on separate anions were mostly tried only with parallel spins, so their net spin is undecided.", "known_error": "Against 60 measured levels of pairs, most of them in Si and none a deep one in an oxide, this method's HSE06 missed by 0.09 eV on average and by at most 0.42, so close levels or spins may be in the wrong order, and 14 of the 60 came out metastable or at or beyond a band's edge. Against 18 measured binding energies HSE06 missed by 0.21 eV on average and by at most 0.74, nearly always binding too strongly. Other functionals' values weren't checked against measurements. Levels in wide-gap oxides and nitrides are probably less sure, since they move with the share of exact exchange. The large cell moved about 95% of r²SCAN's levels and bindings by 0.09 eV or less, though it tends to move a layered host's further. Searching 61 defects again, with three times the random moves, found a lower state in HSE06 for 5 of them, by 0.2 to 0.5 eV, and at 7 of 183 stable charges.", "definitions": "Each charge has the lowest sites, shape and spin that were found for it, so a level may join states on unlike sites. Levels are thermodynamic. Stable charges, structures and unlabelled values are HSE06's. A level at or just beyond an edge is of a localised state, and may lie inside the real gap, above all where HSE06's is too narrow. Another functional's values are for the same charges, from its own valence band, and may lie outside its own gap. They're left out where no such state was obtained in it, or its lowest isn't counted. A state isn't counted if a carrier has over 30% of its weight spread on the far half of the atoms, so shallow, hydrogen-like levels are missing, and such a donor or acceptor shows as charged across the gap. Nor is one in which the host breaks down at an extreme charge, by joining its anions with more holes than the parts bring or by further atoms leaving their sites, though most that have a milder charge's shape do count, as do most pairs with v_O at +2. Such states weren't searched in full. A state's energy is its cell's less the perfect cell's, with its electrons exchanged at the valence band's top and no reservoir for its atoms. Its nearest atoms are in Å from its middle. An atom's moment is the spin in its share of the cell, which can be a neighbour's dangling bond's. A small v is a vacancy.", "notes_with_values_in_HSE06_unless_they_name_another_method": [], "band_gap_eV": {"HSE06": 0.63, "r2SCAN": 0.29}, "stable_charges_in_HSE06": [-1], "charge_transition_levels": [], "states": [{"method": "HSE06, with r²SCAN's change to the finer mesh in its energy", "charge": -1, "stable_for_fermi_levels_eV": [0.0, 0.63], "net_spin_μB": 0, "structure": "One Zn lies on a 4-fold site of Ga, with 4 As at 2.48 to 2.49 Å.", "energy_eV": {"HSE06": 465.428}, "of_which_Kumagai_Oba_correction_eV": 0.09, "nearest_atoms": ["Zn 0.00 0.00 0.00", "As 0.00 -2.08 1.36", "As 2.08 0.01 -1.35", "As -2.08 0.01 -1.35", "As 0.00 2.08 1.35"]}], "search": {"charges_tried": [-3, -2, -1, 0, 1], "r2SCAN_relaxations_in_the_small_cell": 211, "r2SCAN_relaxations_in_the_main_cell": 7, "HSE06_relaxations": 1}, "host_crystal": {"lattice": "relaxed in r²SCAN", "primitive_cell_Å": ["4.1527 0.0000 0.0000", "0.0000 4.1527 0.0000", "0.0000 0.0000 5.9236"], "atoms_Å": ["In 0.0000 0.0000 0.0000", "Ga 2.0764 2.0764 2.9618", "As 0.0000 2.0764 1.5987", "As 2.0764 0.0000 4.3249"], "static_permittivity_in_r2SCAN_xx_yy_zz": [13.7, 13.7, 13.3], "supercells": {"small": {"atoms": 64, "nearest_image_Å": 11.7}, "main": {"atoms": 216, "nearest_image_Å": 17.6, "matrix": [[3, -3, 0], [3, 3, 0], [0, 0, 3]], "k_point": [0.23, -0.23, -0.25]}, "large": {"atoms": 408, "nearest_image_Å": 24.2}}}, "run_times": ["search of many r²SCAN relaxations, four at a time, in the small cell, 5 runs (64 atoms): 681 to 2,488 s each on 16 vCPUs (AMD EPYC).", "r²SCAN relaxation, in the main cell, 8 runs: 7 to 13 s each on one H100.", "HSE06 band edges, in the primitive cell (4 atoms): 13 s on 32 vCPUs (AMD EPYC).", "r²SCAN band edges, in the primitive cell, 2 runs (4 atoms): 5 to 14 s each on 32 vCPUs (AMD EPYC).", "HSE06 relaxation, in the main cell, 2 runs: 19 to 20 s each on one H100.", "r²SCAN single point, in the main cell on 2×2×2 k-points, 3 runs: 12 to 13 s each on one H100.", "r²SCAN single point, in the main cell: 6 s on one H100.", "r²SCAN relaxation, in the large cell, 2 runs: 15 to 18 s each on one H100."]}